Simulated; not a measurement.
{"series": "Crystals of M(C9H18NO)3(NMe2) (C9H18NO is CC(C)(C)N=C([O-])C(C)(C)C; NMe2 is C[N-]C)", "what_changes": "the metal M, or the crystal's form", "about": "These values are gathered from the members' own records, and the series may have further members that aren't given here. A pair of members is compared in the methods that have both. The methods disagree on it if two put it in opposite orders, each by more than any stated margin, and it's otherwise too close to tell if one is within that margin. Signs are counted likewise. A percentage is null where the mean size is within the margin. Agreement between methods doesn't show that they're right.", "quantities": [{"quantity": "the static energy of sublimation, in kJ/mol", "methods_and_checks": ["Plane-wave PAW DFT in VASP 6.6.1, at 520 eV, without spin–orbit coupling. rev-vdW-DF2 relaxed the crystal, with its cell and in its starting symmetry unless a mode at Γ proved clearly unstable, and the free molecule. r²SCAN-D4, r²SCAN+rVV10 and, in all but the dearest crystals, PBE0-D4 are single points on those structures. The compound is taken to stay this crystal and to evaporate whole: melting, other crystal forms, the loss of a ligand and decomposition weren't calculated, so a value doesn't show that it can be sublimed. In a check against measurements, rev-vdW-DF2 met our marks for enthalpies and temperatures, but missed our mark for changes between like compounds. They're mostly halides, carbonyls, cyclopentadienyls and β-diketonates, with no amide or alkoxide. Some vibrations, single points and gases' shapes were redone after its first scores. On 69 measured crystals the enthalpy's mean error was 13% in rev-vdW-DF2, 13% in r²SCAN-D4, 19% in r²SCAN+rVV10 and 11% in PBE0-D4, with biases of +8%, +3%, +17% and +3%. Part of that is the measurements', as two of one compound differ by 13% on average, in the 39 that have several. In rev-vdW-DF2 the change between 92 like pairs was off by 14 kJ/mol (81% of its mean size), with the right sign in 40 of the 53 changes of 10 kJ/mol or more. On 29, the kelvins at which a measured pressure is reached were off by 8%, 12%, 8% and 12%, in that order of methods, and the pressures by a mean 1.0, 1.6, 1.0 and 1.7 powers of ten. For the 16 metal-organics, hypothetical packings included, log10 of the calculated pressure over the measured one averaged +1.2, +1.9, +0.1 and +2.4, and 9 M(acac)3's entropies of sublimation were 12 to 20% too high, which r²SCAN+rVV10's high enthalpies offset. Hypothetical packings were off by 24% in 25 enthalpies and 15% in 6 temperatures, in rev-vdW-DF2. The worst temperature, ZrBr4's, was off by -44%."], "members": [{"member": "Zr(C9H18NO)3(NMe2) in P2_1/c, COD 7235120", "rev-vdW-DF2": 157.9, "r²SCAN-D4": 134.0, "r²SCAN+rVV10": 163.4, "PBE0-D4": 124.1}, {"member": "Hf(C9H18NO)3(NMe2) in P2_1/c, hypothetical, packed as its analogue in COD 7235120", "rev-vdW-DF2": 157.4, "r²SCAN-D4": 132.6, "r²SCAN+rVV10": 162.1, "PBE0-D4": 123.2}], "agreement": {"margin": 2.0, "all methods": {"on_each_member's_sign": {"agree": 2, "disagree": 0}, "on_each_pair's_order": {"agree": 0, "disagree": 0, "too_close_to_tell": 1}}, "r²SCAN-D4 against rev-vdW-DF2": {"on_each_member's_sign": {"agree": 2, "disagree": 0}, "on_each_pair's_order": {"agree": 0, "disagree": 0, "too_close_to_tell": 1}, "mean_difference": -24.4, "mean_absolute_difference_as_percent_of_the_mean_size": 15.4, "mean_absolute_difference_in_changes_between_members_as_percent_of_their_mean_size": null}, "r²SCAN+rVV10 against rev-vdW-DF2": {"on_each_member's_sign": {"agree": 2, "disagree": 0}, "on_each_pair's_order": {"agree": 0, "disagree": 0, "too_close_to_tell": 1}, "mean_difference": 5.1, "mean_absolute_difference_as_percent_of_the_mean_size": 3.2, "mean_absolute_difference_in_changes_between_members_as_percent_of_their_mean_size": null}, "PBE0-D4 against rev-vdW-DF2": {"on_each_member's_sign": {"agree": 2, "disagree": 0}, "on_each_pair's_order": {"agree": 0, "disagree": 0, "too_close_to_tell": 1}, "mean_difference": -34.0, "mean_absolute_difference_as_percent_of_the_mean_size": 21.6, "mean_absolute_difference_in_changes_between_members_as_percent_of_their_mean_size": null}}}]}